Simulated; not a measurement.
{"formula": "Mg13Ga2", "space_group": "P-1", "property": "electric field gradients and quadrupole couplings", "method": {"name": "r²SCAN", "program": "dft", "known_error": "In our tests on 74 crystals, 83 quadrupole couplings of various elements lay typically 10% from the measured ones, and within 25% four times in five, though small ones can be far off."}, "notes": ["The gradients are for atoms at rest. Vzz is the tensor's principal value of largest size. A coupling is the size of eQVzz/h, for the isotope's tabulated quadrupole moment Q (Stone, IAEA, INDC(NDS)-0833, 2021). A site's number counts its element's sites in the structure's order."], "caution": "Some of these results are doubtful; see the notes after them.", "structure": {"cell": {"a": 5.984, "b": 7.318, "c": 8.276, "alpha": 66.84, "beta": 86.04, "gamma": 81.1}, "sites": [["Mg", "1a", 0, 0, 0], ["Mg", "2i", 0.0518, 0.5006, 0.689], ["Mg", "2i", 0.2258, 0.9868, 0.6106], ["Mg", "2i", 0.2552, 0.1751, 0.201], ["Mg", "2i", 0.2587, 0.6128, 0.9634], ["Mg", "2i", 0.4464, 0.3876, 0.3951], ["Mg", "2i", 0.4517, 0.1916, 0.8459], ["Ga", "2i", 0.1787, 0.7757, 0.3678]], "relaxed_in": "r²SCAN", "starting_structure": "a calculated one from the Alexandria database"}, "values": {"sites": {"Mg1": {"Vzz_1e21_V_per_m2": -0.3, "asymmetry": 0.31, "isotope": "25Mg", "quadrupole_coupling_size_MHz": 1.43, "highest_NQR_line_MHz": 0.422}, "Mg2": {"Vzz_1e21_V_per_m2": -0.39, "asymmetry": 0.97, "isotope": "25Mg", "quadrupole_coupling_size_MHz": 1.88, "highest_NQR_line_MHz": 0.501}, "Mg3": {"Vzz_1e21_V_per_m2": 0.46, "asymmetry": 0.93, "isotope": "25Mg", "quadrupole_coupling_size_MHz": 2.2, "highest_NQR_line_MHz": 0.588}, "Mg4": {"Vzz_1e21_V_per_m2": -0.84, "asymmetry": 0.44, "isotope": "25Mg", "quadrupole_coupling_size_MHz": 4.02, "highest_NQR_line_MHz": 1.16}, "Mg5": {"Vzz_1e21_V_per_m2": -0.54, "asymmetry": 0.33, "isotope": "25Mg", "quadrupole_coupling_size_MHz": 2.6, "highest_NQR_line_MHz": 0.764}, "Mg6": {"Vzz_1e21_V_per_m2": 0.6, "asymmetry": 0.84, "isotope": "25Mg", "quadrupole_coupling_size_MHz": 2.9, "highest_NQR_line_MHz": 0.788}, "Mg7": {"Vzz_1e21_V_per_m2": 1.03, "asymmetry": 0.76, "isotope": "25Mg", "quadrupole_coupling_size_MHz": 4.94, "highest_NQR_line_MHz": 1.36}, "Ga": {"Vzz_1e21_V_per_m2": 3.12, "asymmetry": 0.62, "Vzz_axis": "at 87° to its shortest bond (to Mg)", "isotope": "69Ga", "quadrupole_coupling_size_MHz": 12.9, "highest_NQR_line_MHz": 6.84}}}, "ground_state": {"method": "r²SCAN", "program": "dft", "energy_above_hull_meV_per_atom": 60, "magnetic_order": "none"}, "notes_on_the_results": {"notes": ["By Löwdin's projections, Ga's p orbital along the axis of Vzz holds 1.25 electrons, and the two across it 1.31 each on average. These counts move charge from anions to cations, so they compare only between sites with like neighbours, and to about 0.03 electron. In our tests an imbalance of under 0.2 electron followed the gradient poorly.", "At Mg1, Mg2, Mg3, Mg4, Mg5, Mg6 and Mg7, a coarser mesh of k-points may change the gradient by up to a quarter, or by 0.04 × 10²¹ V/m² where it is small.", "Where the asymmetry is near 1, Vzz's sign and axis say little.", "The remaining notes are on the crystal's structure and ground state.", "Started from a learned potential's guess instead, DFT relaxes the crystal into another form, with space group P-1 and 21.50 Å³ per atom, which is 12 meV per atom lower, and which the energy above the hull doesn't count."]}, "run_times": {"this_property": ["r²SCAN single point with electric field gradients, 2 runs (15 atoms): 21 s (288 k-points) and 27 s (640 k-points) on 16 vCPUs (AMD EPYC).", "r²SCAN single point (15 atoms, 280 k-points): 31 s on 16 vCPUs (AMD EPYC).", "Together these used 21 vCPU-minutes."]}}